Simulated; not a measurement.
{"formula": "Ba2CaNi3F12", "space_group": "R-3m", "property": "band gap and magnetic moments under pressure", "method": {"name": "r²SCAN+U (U = 2.4 eV on Ni), from cells of slightly less and more volume with the shape and atoms relaxed, at 0 K", "program": "dft", "known_error": "In our tests of r²SCAN on nine mostly stiff crystals without moments, the gap's dE/d ln V was on average 1.0 eV from the measured one and its dE/dP 7 meV per GPa, though a soft crystal's error per GPa can be many times that, and those tests say nothing of a magnet's slopes."}, "notes": ["The remaining notes are on the crystal's structure and ground state.", "In our tests on five chlorides and bromides, the gap in r²SCAN with a U was up to 1.5 eV too narrow. We have tested no fluoride, whose gap may be several eV too narrow.", "r²SCAN+U can choose the wrong magnetic order, or give one to a crystal that really has none."], "caution": "Some of these results are doubtful; see the notes after them.", "structure": {"cell": {"a": 7.212, "c": 16.777}, "sites": [["Ba", "6c", 0, 0, 0.3883], ["Ca", "3a", 0, 0, 0], ["Ni", "9d", 0.5, 0, 0.5], ["F", "18h", 0.1375, 0.8625, 0.1411], ["F", "18h", 0.1486, 0.8514, 0.7141]], "relaxed_in": "r²SCAN+U (U = 2.4 eV on Ni)", "starting_structure": "a calculated one from the Alexandria database"}, "values": {"gap_slope_with_pressure_meV_per_GPa": null, "gap_slope_with_log_volume_eV": null, "least_direct_gap_slope_with_log_volume_eV": null, "log_moment_slope_with_log_volume": null, "hydrostatic_bulk_modulus_GPa": null}, "ground_state": {"method": "r²SCAN+U", "program": "dft", "energy_above_hull_meV_per_atom": 92, "band_gap_eV": 4.92, "magnetic_order": "ferrimagnetic", "kind_of_order_is_decided_in_this_method": false}, "notes_on_the_results": {"notes": ["Under pressure the cell shears or folds, by up to 5.7%, so no slope is given.", "Its elastic constants didn't settle whether the structure is mechanically stable, and these results are for it with its symmetry kept.", "The remaining notes are on the crystal's structure and ground state.", "The magnetic order is undecided, since the lowest states are too close to rank with confidence."]}, "run_times": {"this_property": ["r²SCAN+U relaxation in a fixed cell, 7 runs (18 atoms, 175 k-points, spin-polarised): from 65 s (6 steps) to 2.1 min (9 steps) on 16 vCPUs, summing to 10 min."]}}